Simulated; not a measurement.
{"formula": "CsTc(PO4)2", "space_group": "R-3", "property": "electric field gradients and quadrupole couplings", "method": {"name": "r²SCAN", "program": "dft", "known_error": "In our tests on 74 crystals, none a known magnet or with a U, 83 quadrupole couplings lay typically 10% from the measured ones, but small ones can be far off, and in four salts with nearly degenerate d orbitals Fe's Mössbauer splittings were mostly 1.6 to 3 times too large."}, "notes": ["The gradients are for atoms at rest. Vzz is the tensor's principal value of largest size. A coupling is the size of eQVzz/h, for the isotope's tabulated quadrupole moment Q (Stone, IAEA, INDC(NDS)-0833, 2021). A site's number counts its element's sites in the structure's order.", "The gradients are those of the magnetic state, whose order, uneven filling of the orbitals or slight distortion can give a site a gradient or an asymmetry that the structure's symmetry forbids. Where it makes a site's atoms differ, the largest is given. An NQR line leaves out the hyperfine field of that order, which would split it.", "The remaining notes are on the crystal's structure and ground state.", "Without a U, r²SCAN can turn an insulating oxide or halide with moments into a metal.", "r²SCAN can give a metal moments that are too large, or that the real one lacks, and can choose the wrong order."], "caution": "Some of these results are doubtful; see the notes after them.", "values": {"sites": {"Cs": {"Vzz_1e21_V_per_m2": 6.75, "asymmetry": 0.0, "isotope": "133Cs", "quadrupole_coupling_size_MHz": 0.56, "highest_NQR_line_MHz": 0.12}, "Tc": {"Vzz_1e21_V_per_m2": 11.5, "asymmetry": 0.0, "isotope": "99Tc", "quadrupole_coupling_size_MHz": 36.0, "highest_NQR_line_MHz": 6.0}, "P": {"Vzz_1e21_V_per_m2": -4.98, "asymmetry": 0.0}, "O1": {"Vzz_1e21_V_per_m2": 6.93, "asymmetry": 0.0, "Vzz_axis": "along c (towards a neighbouring P)", "isotope": "17O", "quadrupole_coupling_size_MHz": 4.29, "highest_NQR_line_MHz": 1.29}, "O2": {"Vzz_1e21_V_per_m2": 9.98, "asymmetry": 0.1, "Vzz_axis": "at 14° to its shortest bond (to P)", "isotope": "17O", "quadrupole_coupling_size_MHz": 6.18, "highest_NQR_line_MHz": 1.85}}}, "structure": {"cell": {"a": 4.875, "c": 27.444}, "sites": [["Cs", "3a", 0, 0, 0], ["Tc", "3b", 0, 0, 0.5], ["P", "6c", 0, 0, 0.2286], ["O", "6c", 0, 0, 0.2827], ["O", "18f", 0.0168, 0.3932, 0.8744]], "relaxed_in": "r²SCAN", "starting_structure": "a calculated one from the Alexandria database"}, "ground_state": {"method": "r²SCAN", "program": "dft", "energy_above_hull_meV_per_atom": 25, "magnetic_order": "ferromagnetic", "kind_of_order_is_decided_in_this_method": false}, "notes_on_the_results": {"notes": ["By Löwdin's projections, O1's p orbital along the axis of Vzz holds 1.56 electrons, and the two across it 1.73 each on average; O2's p orbital along the axis of Vzz holds 1.52 electrons, and the two across it 1.75 each on average. These counts move charge from anions to cations, so they compare only between sites with like neighbours, and to about 0.03 electron. In our tests such counts followed large changes of a gradient, but not always those of about 10%.", "At Cs, Tc and P, a coarser mesh of k-points may change the gradient by up to a quarter, or by 0.04 × 10²¹ V/m² where it is small.", "The remaining notes are on the crystal's structure and ground state.", "The magnetic order is undecided, since the lowest states are too close to rank with confidence.", "The Tc ions lie on a symmetry axis and, by a rough count from the net moment, may have their d level partly filled. Uniform strains that split it led to no clearly lower state, but no run started from a Jahn–Teller distortion that alternates from ion to ion. So r²SCAN could have missed a gap that needs such a distortion, or an order of the orbitals or charges.", "The ground state's Fermi level lies about 0.5 eV below a gap of about 0.6 eV, with 1 hole between them for every 12 atoms."]}, "run_times": {"this_property": ["r²SCAN single point with electric field gradients, 2 runs (12 atoms, spin-polarised): 35 s (500 k-points) and 72 s (1,323 k-points) on 16 vCPUs (Intel Xeon).", "r²SCAN single point (12 atoms, 500 k-points, spin-polarised): 44 s on 16 vCPUs (Intel Xeon).", "Together these used 40 vCPU-minutes."]}}